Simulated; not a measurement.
{"formula": "Co3NiPt4", "space_group": "I4/mmm", "property": "Bader charges", "method": {"name": "r²SCAN, with Bader's analysis of the density", "program": "our DFT code", "known_error": "In our tests on over 100 crystals, our DFT code's and VASP's mean charges of an element differed by 0.01 e in the median, and by about 0.3 e at most, in perchlorates, where our DFT code's match a calculation with all the electrons."}, "notes": ["Sites are numbered by element in the order of the structure's list, and are given only where an element's atoms differ by 0.05 e or more.", "A Bader charge is not an oxidation state: in a salt it's usually smaller, and in an alloy it also counts how the atoms share the space.", "Our own script averages the atoms' charges, and gives any maximum of the density on a bond between two like atoms of a non-metal or metalloid to those atoms.", "Electrons between the atoms, as in an electride, count as an atom's unless the density has a maximum there.", "The values leave out spin–orbit coupling.", "The remaining notes are on the crystal's structure and ground state.", "r²SCAN can give a metal moments that are too large, or that the real one lacks, and can choose the wrong order."], "values": {"mean_charges_e": {"Co": 0.6, "Ni": 0.36, "Pt": -0.54}, "charges_of_unlike_sites_e": {"Co1": 0.64, "Co2": 0.59}, "mean_basin_volumes_Å3": {"Co": 9.9, "Ni": 10.2, "Pt": 16.6}}, "structure": {"cell": {"a": 3.811, "c": 14.669}, "sites": [["Co", "2a", 0, 0, 0], ["Co", "4e", 0, 0, 0.2512], ["Ni", "2b", 0, 0, 0.5], ["Pt", "8g", 0, 0.5, 0.1249]], "relaxed_in": "r²SCAN", "starting_structure": "a calculated one from the Alexandria database"}, "ground_state": {"method": "r²SCAN", "program": "our DFT code", "energy_above_hull_meV_per_atom": 0, "magnetic_order": "ferromagnetic"}, "run_times": {"this_property": ["Our DFT code, r²SCAN single point with Bader charges (8 atoms, 800 k-points, spin-polarised): 1.7 min on 4 vCPUs (AMD EPYC)."]}}